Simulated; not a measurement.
{"title": "Diffusion of Hf through RuAl, by Al vacancies", "series": ["Guests in RuAl, on the Al site", "Hf in intermetallic compounds, on a host atom's site"], "method": "Plane-wave PAW DFT in our DFT code, in a neutral periodic cell of the ideal crystal, of fixed size, at 0 K, with no zero-point energy or spin–orbit coupling. The learned potentials PET-MAD-S 1.6 and PET-OMat-S 1.0 proposed starting structures, and give none of the values. r²SCAN relaxed them with quicker settings: a 2×2×2 k-mesh, a smearing of 0.2 eV, coarser grids, larger cores for a host's late metals, and plane waves that fade out around 390 eV. r²SCAN's energies are single points at those structures, on a 5×5×5 mesh (interpolated from a coarser one) with that cutoff at 450 eV and a search for lower electronic and magnetic states, and are extrapolated from a smearing of 0.1 eV to none. PBEsol, RPBE and optB86b-vdW gave single points on the coarse mesh, with spin only where r²SCAN has moments and with those structures stretched to each one's own lattice, and take r²SCAN's correction for the mesh.", "search": "As the barrier was high, each potential led a search of its own. In the one that is kept, the potential found 11 forms and tried 57 paths between them. Over both, r²SCAN made 32 relaxations, screened the saddles that could matter by single points, and made 10 climbing-image elastic bands, from bent starts. No saddle's vibrations were calculated. The search allows one vacancy, within 5.4 Å of the guest, and at most one host atom on a wrong site, so it leaves out clusters of vacancies. This is diffusion through the perfect lattice, while in a real film grain boundaries are often much faster.", "definitions": "The migration barrier is the highest saddle of the lowest path found on which the guest can travel without end, over the defect's lowest form. The pair has to travel as a whole, so the vacancy must also get round the guest, or leave it and come back. A binding energy is positive where the two attract. The activation energies are the highest saddle over the lone guest on its site, with and without the cost of making the vacancy, and hold at low temperature while few guests are paired. But where a vacancy costs less than the binding energy, most guests on these sites are paired in equilibrium, so the one with equilibrium vacancies counts from the pair, and equals the migration barrier. Clusters aren't allowed for. A guest that prefers another sort of site has to pay that difference too. A removed host atom goes to a reservoir at either of two limits. Each is where the host meets that pure element (hexagonal close-packed Ru; face-centred cubic Al) or, if that comes first, where the other element's vacancies cost nothing. Each method has its own limits, which are named as in r²SCAN. These are outer bounds, which ignore antisites, the host's other compounds and any that the guest would form. A relaxation volume is by how much the defect would swell a free crystal, and directions are on the conventional cell's three axes.", "known_errors": "Against measurements, the main method's activation energies with equilibrium vacancies, taken at a pure element's chemical potential or midway between the two and not at these records' narrower limits, were 51% off on average (2.25 eV, and at worst 101% too high, for Mo in MoSi₂) for 10 cases in TiC, ZrC, NbC, NiAl, MoSi₂, TiSi₂, CoSi₂ and TiN, and 9 were too high. That misses our mark for the values. The other functionals erred alike. The cell's size and the search's limits explain a part. The rest, which wasn't tested, is probably that real samples are off stoichiometry, and diffuse by clusters of defects or along boundaries. So diffusion in a real film may be many decades faster. The barrier wasn't checked apart from the other terms. In tests, a final mesh 1.6 times as dense moved 9 barriers by 0.01 eV on average (0.4% of their size, and 0.03 eV at most), and 21 vacancies' formation energies by 0.03 eV on average (1.4% of their size, and 0.13 eV at most). Cells of twice the size moved 14 barriers by 0.09 eV on average (3.0% of their size, and 0.39 eV at most), and 12 vacancies' formation energies by 0.07 eV on average (2.3% of their size, and 0.29 eV at most). VASP in our DFT code's place moved 7 barriers by 0.01 eV on average (0.3% of their size, and 0.02 eV at most), and 4 vacancies' formation energies by 0.01 eV on average (0.3% of their size, and 0.02 eV at most). The search can miss a lower path or form. Of 53 routes that a test searched again, twice as hard and with other potentials, 4 ended with a saddle or a resting form over 0.1 eV lower, and 2 with one that much higher, by up to 23% of the barrier. Binding energies are less sure in proportion. The denser mesh moved 7 of them by 0.03 eV on average (9% of their size, and 0.06 eV at most), and the larger cells moved 10 by 0.04 eV (10%, and 0.14 eV at most).", "doubts": ["Some of these results are doubtful; see the notes after them."], "host": {"name": "RuAl", "structure": "CsCl type", "space_group": "Pm-3m (221)", "r²SCAN lattice constants, Å": [2.983, 2.983, 2.983], "r²SCAN bulk modulus, GPa": 220, "supercell": "108 sites, at least 12.66 Å from their images", "formation energy, eV per atom": {"r²SCAN": -0.71, "PBEsol": -0.63, "RPBE": -0.63, "optB86b-vdW": -0.63}, "r²SCAN mean Bader charges, e": {"Ru": -2.12, "Al": 2.12}, "r²SCAN chemical potentials, in eV from the pure elements'": {"Ru-rich": {"Ru": 0.0, "Al": -1.42}, "Al-rich": {"Ru": -1.42, "Al": 0.0}}}, "values": {"migration barrier, eV": {"r²SCAN": 3.65, "PBEsol": 3.43, "RPBE": 3.15, "optB86b-vdW": 3.29}, "vacancy's formation energy, eV": {"against pure Al": {"r²SCAN": 3.77, "PBEsol": 3.79, "RPBE": 3.54, "optB86b-vdW": 3.7}, "Ru-rich": {"r²SCAN": 2.35, "PBEsol": 2.54, "RPBE": 2.27, "optB86b-vdW": 2.45}, "Al-rich": {"r²SCAN": 3.77, "PBEsol": 3.79, "RPBE": 3.54, "optB86b-vdW": 3.7}}, "activation energy with equilibrium vacancies, eV": {"Ru-rich": {"r²SCAN": 5.9, "PBEsol": 5.9, "RPBE": 5.36, "optB86b-vdW": 5.69}, "Al-rich": {"r²SCAN": 7.33, "PBEsol": 7.15, "RPBE": 6.63, "optB86b-vdW": 6.94}}, "the lone vacancy": "It rebuilds itself, which gains 0.94 eV in r²SCAN with the quicker settings. Empty or shared site: Ru. An atom of Ru stands on a site of Al.", "binding energy of the lowest pair, eV": {"r²SCAN": 0.1, "PBEsol": 0.07, "RPBE": 0.06, "optB86b-vdW": 0.05}, "activation energy at a fixed concentration of vacancies, eV": {"r²SCAN": 3.55, "PBEsol": 3.36, "RPBE": 3.09, "optB86b-vdW": 3.24}, "the path's highest hop that moves the guest": {"in which": "the guest moves 2.83 Å", "its top over the lowest pair, eV": {"r²SCAN": 3.65, "PBEsol": 3.43, "RPBE": 3.15, "optB86b-vdW": 3.29}}, "directions": "That barrier is for travel in all three dimensions.", "agreement": "r²SCAN, PBEsol, RPBE and optB86b-vdW put the migration barrier from 3.15 to 3.65 eV, a spread of 14% of r²SCAN's value."}, "rates": {"about": "Each is log₁₀ of a rate in s⁻¹, as ν exp(−E/kT) with that functional's energy. ν is 2.9 THz, the frequency in a sine-shaped well of the limiting hop's r²SCAN height, length and mass. That leaves out the entropy and the number of equivalent hops, which can add two or more decades, and an error of 0.1 eV is 0.75 decades at 400 °C.", "one pair's passages over the highest saddle": {"100 °C": {"r²SCAN": -36.8, "PBEsol": -33.9, "RPBE": -30.1, "optB86b-vdW": -32.0}, "400 °C": {"r²SCAN": -14.9, "PBEsol": -13.2, "RPBE": -11.1, "optB86b-vdW": -12.2}, "800 °C": {"r²SCAN": -4.7, "PBEsol": -3.6, "RPBE": -2.3, "optB86b-vdW": -3.0}}}, "the lowest form, in r²SCAN": {"form": "The guest is on a site of Al, 0.08 Å from its centre. Empty or shared site: Ru (2.5 Å from the guest). An atom of Ru (3.0 Å from the guest) stands on a site of Al.", "guest's nearest atoms' distances, Å": {"Ru": [2.62, 2.63, 2.63, 2.65, 2.65, 2.68, 2.7, 2.95], "Al": [2.98, 2.98, 3.02, 3.05, 3.05]}, "guest's Bader charge, e": 1.6, "guest's Bader volume, Å³": 12.2, "guest's moment, μB": -0.01, "relaxation volume, Å³": 6.3, "atoms around the guest (x y z from it, Å)": "Ru 1.48 1.57 -1.49; Ru -1.58 -1.51 -1.47; Ru 1.47 -1.51 1.59; Ru -1.58 1.54 -1.48; Ru 1.48 1.54 1.58; Ru -1.57 -1.49 1.57; Ru -1.57 1.54 1.57; Ru 0.04 -2.95 -0.04; Al 2.98 0.06 0.07; Al -0.07 0.05 -2.98; Al -0.06 3.01 0.06; Al -3.04 0.04 0.06; Al -0.06 0.04 3.05"}, "the highest saddle, in r²SCAN": {"on a hop in which": "the guest moves 2.83 Å", "guest's nearest atoms' distances, Å": {"Ru": [2.46, 2.46, 2.46, 2.46]}, "guest's Bader charge, e": 1.58, "guest's Bader volume, Å³": 13.4, "guest's moment, μB": -0.01, "relaxation volume, Å³": 6.8, "atoms around the guest (x y z from it, Å)": "Ru 0.00 -1.74 1.74; Ru 0.00 1.75 1.73; Ru 0.00 -1.74 -1.73; Ru 0.00 1.75 -1.73; Al 1.49 -3.03 0.00; Al 1.47 0.01 -3.04; Al -1.49 -3.03 0.00; Al -1.47 0.01 -3.04; Al 1.47 0.01 3.05; Al -1.47 0.01 3.05; Al 1.49 3.05 0.00; Al -1.49 3.04 0.00; Ru 2.85 -1.42 -1.44; Ru -2.85 -1.42 -1.44; Ru -2.85 -1.41 1.44; Ru 2.85 -1.41 1.44; Ru 2.85 1.43 -1.44; Ru -2.85 1.43 -1.44; Ru -2.85 1.42 1.44; Ru 2.85 1.42 1.44"}, "path": {"about": "Energies here are r²SCAN's with the quicker settings, over form A, which is the lowest with the final ones. These hops can be repeated without end, and each round advances the guest by 1.72 Å along [1 1 1] on average.", "forms": {"A": {"energy, eV": 0.0, "form": "The guest is on a site of Al, 0.08 Å from its centre. Empty or shared site: Ru (2.5 Å from the guest). An atom of Ru (3.0 Å from the guest) stands on a site of Al."}, "B": {"energy, eV": -0.01, "form": "The guest is on a site of Al, 0.1 Å from its centre. Empty or shared site: Ru (2.5 Å from the guest). An atom of Ru (4.8 Å from the guest) stands on a site of Al."}, "C": {"energy, eV": 0.83, "form": "The guest is on a site of Al, 0.04 Å from its centre. Empty site: Al (5.1 Å from the guest)."}, "D": {"energy, eV": 0.88, "form": "The guest is on a site of Al, 0.04 Å from its centre. Empty site: Al (4.2 Å from the guest)."}, "E": {"energy, eV": 1.04, "form": "The guest is on a site of Al, 0.08 Å from its centre. Empty site: Al (2.9 Å from the guest)."}}, "hops": [{"from": "B", "to": "C", "in which": "an atom of Ru moves 2.07 Å", "top, eV": 1.35}, {"from": "C", "to": "D", "in which": "an atom of Al moves 3.09 Å", "top, eV": 3.52}, {"from": "D", "to": "E", "in which": "an atom of Al moves 3.07 Å", "top, eV": 3.42}, {"from": "E", "to": "E", "in which": "the guest moves 2.83 Å", "top, eV": 3.61}, {"from": "E", "to": "D", "in which": "an atom of Al moves 3.07 Å", "top, eV": 3.42}, {"from": "D", "to": "C", "in which": "an atom of Al moves 3.09 Å", "top, eV": 3.52}, {"from": "C", "to": "B", "in which": "an atom of Ru moves 2.07 Å", "top, eV": 1.35}]}, "notes_on_the_results": {"doubts": ["The final run for the lowest pair fell 0.14 eV into another electronic or magnetic state, and the atoms weren't relaxed again.", "The final run for the lone vacancy fell 0.07 eV into another electronic or magnetic state, and the atoms weren't relaxed again."]}, "run_times": ["r²SCAN relaxation of the perfect supercell, in our DFT code (108 atoms): 33 s on 16 vCPUs (AMD EPYC).", "r²SCAN single points at the full cutoff, on the fine mesh with a search for lower electronic states, and on the coarse mesh, in our DFT code, 8 runs (107 to 108 atoms): 963 to 4,563 s each on 16 vCPUs (AMD EPYC, Intel Xeon).", "single points in PBEsol, RPBE, optB86b-vdW, in our DFT code, 3 runs (107 to 108 atoms): 70 to 1,050 s each on 8 vCPUs (AMD EPYC, Intel Xeon).", "relaxations of a reference crystal or molecule in each functional, in our DFT code, 8 runs (1 to 2 atoms): 5 to 24 s each on 8 vCPUs (AMD EPYC).", "a search for forms and paths with the learned potential PET-MAD-S 1.6, which only proposes structures (107 atoms): 1,045 s on 8 vCPUs (AMD EPYC).", "a stretch of the search for the lowest path, which is many r²SCAN relaxations and elastic bands, in our DFT code, 2 runs (107 atoms): 1,412 to 2,265 s each on 16 vCPUs (AMD EPYC).", "a search for forms and paths with the learned potential PET-OMat-S 1.0, which only proposes structures (107 atoms): 834 s on 8 vCPUs (AMD EPYC).", "r²SCAN single points at the full cutoff, on the fine mesh with a search for lower electronic states, and on the coarse mesh, in our DFT code, 2 runs (107 atoms): 50 to 52 s each on one H100.", "single points in PBEsol, RPBE, optB86b-vdW, in our DFT code (107 atoms): 151 s on one H100.", "a search for single sites' forms with the learned potential PET-MAD-S 1.6, which only proposes structures, 2 runs (107 to 108 atoms): 88 to 123 s each on 4 vCPUs (AMD EPYC, Intel Xeon).", "r²SCAN relaxations of one site, in our DFT code, 2 runs (107 to 108 atoms): 34 to 65 s each on 8 vCPUs (AMD EPYC)."]}